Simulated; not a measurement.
{"formula": "RbUOBr4", "space_group": "C2/m", "property": "altermagnetism and spin splitting", "method": {"name": "r²SCAN+rVV10", "program": "dft", "known_error": "Its classing of a given order agreed with a second analysis for all 137 antiferromagnets in our tests, so it is as sure as the calculated order and structure."}, "notes": ["The values leave out spin–orbit coupling.", "The remaining notes are on the crystal's structure and ground state.", "A partly filled 5f shell has several states in r²SCAN, and a calculation can end in one that is up to 0.1 eV per atom above the lowest, with another gap and another ranking of the magnetic orders.", "The moments on uranium are the spins alone, without the orbital moment, which opposes the spin and is usually as large or larger. The real moments on uranium, and their order, may be quite different, or they may vanish.", "r²SCAN puts the filled 5f levels of uranium too high and the empty ones too low, so the real gap may be much wider than r²SCAN's, as it was by 1.5 to 2 eV in our tests of three dioxides.", "With spin–orbit coupling a gap in r²SCAN+rVV10 is usually too narrow, so it needn't be nearer the real one than the gap without.", "r²SCAN+rVV10 can choose the wrong magnetic order, or give one to a crystal that really has none."], "values": {"is_altermagnet": false, "largest_spin_moment_within_a_sphere_μB": 0.95}, "structure": {"cell": {"a": 13.442, "b": 4.124, "c": 8.132, "beta": 108.06}, "sites": [["Rb", "2a", 0, 0, 0], ["U", "2d", 0, 0.5, 0.5], ["O", "2c", 0, 0, 0.5], ["Br", "4i", 0.3499, 0, 0.1824], ["Br", "4i", 0.3541, 0, 0.6699]], "relaxed_in": "r²SCAN+rVV10", "starting_structure": "a guess, made by putting other elements into another crystal's structure, and relaxing or resizing it with learned potentials"}, "ground_state": {"method": "r²SCAN+rVV10", "program": "dft", "energy_above_hull_meV_per_atom": 0, "magnetic_order": "antiferromagnetic"}, "notes_on_the_results": {"notes": ["In the calculated order, spins are opposed in all of the U–U pairs at 4.12 Å. The real crystal's pattern can be another.", "It isn't an altermagnet, since a translation takes one spin's atoms to the other's, which makes the two spins' bands the same at every k-point. None of the orders that were searched is one."]}}